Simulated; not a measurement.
{"material": "amorphous Ti₇₀Si₁₅Ge₉La₆ oxide", "family": "optical oxide films and glasses", "design": {"base": "Ti", "second": "Ge", "second_percent": 9, "third": "Si", "third_percent": 15, "fourth": "La", "fourth_percent": 6}, "nominal_atomic_percent": {"Ge": 3.03, "La": 2.02, "O": 66.33, "Si": 5.05, "Ti": 23.57}, "method": "One cell of this glass, which learned potentials quenched from the melt and DFT then relaxed. One cell's values scatter about the glass's. Springs kept the hot anions from pairing. So fast a quench leaves more disorder than a real glass has, and the composition may really crystallise or unmix. VASP then calculated the cells in r²SCAN+rVV10 at one k-point, without spin. A learned potential proposes how the ions follow a strain or a field, and directions in which it slides are pinned. That can leave one cell's modulus a fifth too high. The moduli are Voigt's averages, an upper bound. Neighbours are counted within 1.32 times the cation's usual distance to its three nearest anions, and their means are over the cations. The mean bond length averages each kind of bond's median. The formation energy is from the elements' crystals and molecules, with no correction. The electrons' responses are plain r²SCAN's. The spectrum is of independent electrons on a finer mesh, with the empty bands raised by HSE06's shift. Tauc's line is fitted where α is 30,000 to 200,000 per cm, and no gap is given where it ends well below the cells' lowest transitions. The index is at 633 nm, from ε∞ in a finite field, with that spectrum's dispersion.", "check_against_measurements": {"summary": "Against measurements on dense films and bulk glasses of oxides and oxynitrides, this method's mean error, and its root-mean-square error in a change, were: density 1% low and 5% (45 cases); Young's modulus 18% low and 21% (29 cases); index 1% high and 3% (34 cases); dielectric constant κ 3% low and 37% (76 cases); Tauc gap 13% low and 23% (31 cases, and 1 with no value). Over amorphous materials of all sorts, they were 1% high and 2% for 50 bond lengths, and 1% high and 13% for 53 coordination numbers. No formation energy or thermal conductivity was compared.", "properties": {"density": {"bar": "met", "least_change_taken_as_resolved": "12%"}, "Young's modulus": {"bar": "missed, with an error in a change of 21% (23% among films), against a bar of 11% and 64% for predicting no change", "least_change_taken_as_resolved": "26%"}, "refractive index": {"bar": "missed, with an error in a change of 4.1% among films, against a bar of 3.5% and 19% for predicting no change", "least_change_taken_as_resolved": "7%"}, "dielectric constant κ": {"bar": "missed, with an error in a change of 37% (45% among films), against a bar of 15% and 90% for predicting no change", "least_change_taken_as_resolved": "57%"}, "Tauc gap": {"bar": "missed, with an error in a change of 23%, against a bar of 9% and 39% for predicting no change", "least_change_taken_as_resolved": "26%"}, "mean bond length": {"bar": "missed, with an error in a change of 2.7% among films, against a bar of 2% and 22% for predicting no change", "least_change_taken_as_resolved": "4%"}, "mean coordination number": {"bar": "missed, with an error in a change of 13% (15% among films), against a bar of 10% and 69% for predicting no change", "least_change_taken_as_resolved": "17%"}}}, "atoms_in_the_cell": {"Ge": 3, "La": 2, "O": 67, "Si": 5, "Ti": 24}, "density_g_per_cm3": 3.781, "youngs_modulus_gpa": 76.964, "mean_coordination": 5.353, "mean_bond_length_angstrom": 1.945, "formation_energy_ev_per_atom": -3.125, "static_dielectric_constant": 18.982, "refractive_index": 2.136, "tauc_gap_ev": 4.212, "bulk_modulus_gpa": 66.624, "shear_modulus_gpa": 29.432, "electronic_dielectric_constant": 4.339, "hse06_gap_between_levels_at_gamma_ev": 4.37, "failures": [], "structure_from_the_learned_potential": {"cubic_cell_side_angstrom": 10.803, "positions_angstrom": {"Ge": [[1.807, 3.264, 3.557], [0.934, 5.393, 5.956], [8.79, 10.084, 1.422]], "La": [[5.379, 9.774, 6.387], [6.858, 3.6, 0.209]], "O": [[0.072, 10.55, 9.522], [9.433, 8.335, 9.167], [0.622, 4.35, 7.452], [3.262, 6.619, 0.352], [9.762, 5.481, 3.449], [1.752, 7.467, 8.569], [7.871, 9.709, 2.863], [1.184, 3.99, 4.957], [5.04, 6.451, 7.137], [7.096, 7.302, 9.051], [3.469, 8.506, 6.175], [5.527, 7.888, 0.52], [3.317, 3.299, 6.932], [0.428, 2.614, 2.675], [0.581, 5.535, 0.836], [3.613, 2.198, 9.215], [10.386, 9.002, 7.056], [1.702, 10.085, 7.407], [7.259, 1.515, 2.561], [4.494, 8.469, 8.675], [2.631, 5.731, 6.706], [5.421, 0.966, 4.247], [8.662, 1.926, 4.687], [7.434, 6.81, 4.122], [2.85, 1.891, 3.865], [5.116, 5.616, 1.962], [8.591, 6.173, 0.761], [8.22, 10.212, 5.863], [5.352, 4.191, 8.015], [8.88, 3.576, 1.611], [0.272, 2.122, 10.689], [9.708, 0.729, 1.888], [5.214, 3.302, 3.219], [1.172, 1.891, 8.319], [5.582, 5.468, 10.233], [1.043, 9.502, 4.837], [1.082, 7.962, 2.673], [2.754, 1.624, 1.255], [9.823, 8.726, 1.322], [0.991, 8.147, 10.729], [7.676, 5.149, 6.778], [2.881, 4.335, 2.638], [7.66, 7.973, 6.396], [7.955, 4.844, 9.205], [8.804, 0.31, 8.185], [5.452, 10.688, 10.141], [4.724, 0.012, 2.004], [4.375, 5.424, 4.564], [6.859, 9.764, 8.322], [6.309, 2.045, 9.034], [10.609, 0.688, 6.114], [9.71, 8.208, 4.28], [7.7, 10.084, 0.094], [6.017, 9.168, 4.264], [5.391, 3.359, 5.758], [9.384, 2.731, 7.76], [6.8, 1.601, 6.474], [7.571, 4.008, 4.135], [1.137, 6.867, 5.027], [2.317, 4.764, 9.539], [10.13, 5.824, 9.006], [9.909, 5.508, 6.074], [2.833, 10.68, 9.891], [4.197, 0.754, 7.257], [1.169, 10.309, 1.49], [8.56, 1.719, 10.231], [5.056, 2.341, 0.878]], "Si": [[0.641, 8.809, 1.366], [4.86, 6.399, 0.538], [0.528, 8.083, 4.197], [0.549, 10.076, 6.252], [4.401, 4.734, 3.117]], "Ti": [[6.471, 5.629, 8.186], [6.143, 10.547, 3.068], [2.085, 3.533, 8.248], [8.406, 5.451, 4.788], [6.553, 2.516, 4.695], [7.328, 0.556, 9.467], [5.805, 8.85, 9.786], [8.807, 1.114, 6.348], [4.297, 4.889, 6.326], [5.221, 2.352, 7.494], [8.889, 2.162, 2.817], [8.719, 6.638, 9.816], [3.332, 7.44, 7.486], [4.111, 1.137, 10.643], [4.199, 1.744, 2.625], [9.382, 4.589, 7.741], [8.475, 9.063, 7.54], [0.436, 8.89, 8.944], [9.831, 5.194, 1.702], [1.705, 6.256, 10.347], [10.158, 1.476, 9.195], [2.607, 0.642, 8.348], [7.929, 8.496, 4.526], [0.909, 1.312, 1.318]]}}, "structure_relaxed_by_dft": {"cubic_cell_side_angstrom": 10.786, "positions_angstrom": {"Ge": [[1.821, 3.236, 3.568], [0.94, 5.384, 5.956], [8.788, 10.061, 1.399]], "La": [[5.375, 9.791, 6.336], [6.866, 3.615, 0.243]], "O": [[0.061, 10.547, 9.527], [9.431, 8.307, 9.161], [0.621, 4.359, 7.467], [3.273, 6.618, 0.371], [9.751, 5.481, 3.457], [1.73, 7.44, 8.551], [7.88, 9.713, 2.858], [1.166, 3.972, 4.949], [5.046, 6.46, 7.121], [7.104, 7.322, 9.024], [3.451, 8.52, 6.205], [5.565, 7.872, 0.548], [3.295, 3.308, 6.915], [0.457, 2.576, 2.664], [0.571, 5.568, 0.843], [3.594, 2.214, 9.166], [10.339, 8.957, 7.037], [1.647, 10.039, 7.443], [7.242, 1.526, 2.446], [4.46, 8.429, 8.727], [2.638, 5.735, 6.703], [5.484, 0.944, 4.236], [8.584, 1.837, 4.65], [7.433, 6.792, 4.104], [2.887, 1.872, 3.868], [5.147, 5.567, 1.938], [8.523, 6.146, 0.785], [8.146, 10.167, 5.87], [5.334, 4.202, 7.998], [8.895, 3.579, 1.607], [0.276, 2.17, 10.64], [9.693, 0.739, 1.838], [5.241, 3.288, 3.231], [1.16, 1.883, 8.265], [5.576, 5.484, 10.186], [1.067, 9.484, 4.841], [1.102, 7.946, 2.663], [2.756, 1.638, 1.228], [9.824, 8.697, 1.299], [1.036, 8.165, 10.702], [7.663, 5.139, 6.778], [2.904, 4.29, 2.625], [7.678, 7.914, 6.38], [7.935, 4.85, 9.192], [8.777, 0.289, 8.176], [5.44, 10.665, 10.137], [4.71, 0.023, 1.982], [4.369, 5.423, 4.55], [6.81, 9.756, 8.296], [6.242, 2.037, 9.06], [10.558, 0.665, 6.11], [9.708, 8.212, 4.263], [7.69, 10.041, 0.067], [6.014, 9.121, 4.229], [5.352, 3.346, 5.759], [9.352, 2.726, 7.738], [6.778, 1.612, 6.498], [7.586, 3.984, 4.142], [1.139, 6.859, 5.03], [2.323, 4.773, 9.533], [10.119, 5.791, 9.038], [9.892, 5.502, 6.077], [2.822, 10.694, 9.873], [4.16, 0.757, 7.22], [1.177, 10.306, 1.501], [8.531, 1.724, 10.201], [5.021, 2.38, 0.868]], "Si": [[0.663, 8.803, 1.363], [4.872, 6.394, 0.541], [0.545, 8.073, 4.186], [0.523, 10.037, 6.248], [4.417, 4.714, 3.109]], "Ti": [[6.457, 5.638, 8.187], [6.137, 10.504, 3.043], [2.087, 3.531, 8.249], [8.395, 5.447, 4.802], [6.539, 2.519, 4.707], [7.299, 0.56, 9.45], [5.809, 8.83, 9.784], [8.757, 1.09, 6.34], [4.295, 4.897, 6.316], [5.182, 2.366, 7.502], [8.859, 2.144, 2.789], [8.712, 6.624, 9.827], [3.329, 7.437, 7.502], [4.115, 1.149, 10.602], [4.203, 1.746, 2.587], [9.371, 4.581, 7.736], [8.436, 9.014, 7.559], [0.446, 8.886, 8.923], [9.808, 5.21, 1.713], [1.709, 6.261, 10.342], [10.136, 1.478, 9.173], [2.589, 0.646, 8.312], [7.925, 8.484, 4.519], [0.916, 1.322, 1.28]]}}, "run_times": ["melt and quench on the learned potential PET-MAD-S 1.6, 6 runs (98 to 101 atoms): 3,969 to 5,266 s each on 4 vCPUs (AMD EPYC, Intel Xeon).", "r²SCAN+rVV10 relaxation in VASP, 6 runs (98 to 101 atoms): 517 to 8,146 s each on 16 vCPUs (AMD EPYC, Intel Xeon).", "r²SCAN response to a field in VASP, 4 runs (98 to 101 atoms): 1,509 to 2,086 s each on 16 vCPUs (AMD EPYC, Intel Xeon).", "r²SCAN+rVV10 force constants in VASP, 4 runs (98 to 101 atoms): 1,121 to 1,933 s each on 16 vCPUs (AMD EPYC, Intel Xeon).", "r²SCAN+rVV10 elastic constants in VASP, 6 runs (98 to 101 atoms): 2,602 to 4,792 s each on 16 vCPUs (AMD EPYC, Intel Xeon).", "HSE06 levels in VASP, 4 runs (98 to 101 atoms): 204 to 442 s each on 16 vCPUs (AMD EPYC, Intel Xeon).", "r²SCAN optical spectrum in VASP, 4 runs (98 to 101 atoms): 623 to 1,126 s each on 16 vCPUs (AMD EPYC, Intel Xeon)."]}